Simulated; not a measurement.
{"conductor": "RhAl (CsCl type)", "space_group": "Pm-3m (221)", "shape": "a free-standing (100) film with both faces ending in Al", "atoms_in_the_bare_cut's_repeat": "Al4Rh3", "nominal_thickness_nm_at_r²SCAN's_lattice": 1.04, "series": ["The (100) films of RhAl (CsCl type) with both faces ending in Al", "Conductors' bare films of about 1.15 nm in thickness"], "about": "The ballistic conductance counts the channels that are open along the current, with the atoms at rest. It's the most that this perfect periodic structure could pass, with ideal contacts, and isn't a resistivity: a real line conducts far less once it's longer than a mean free path, and roughness can scatter its surface's states most.", "method": "Plane-wave PAW DFT in VASP, in r²SCAN, PBEsol, RPBE and PBEsol+SOC, at 450 eV, with the datasets Al and Rh_pv, about 15 Å of vacuum and no dipole correction. The structure is r²SCAN's, and in PBEsol and RPBE it's scaled evenly to that method's own bulk volume, without being relaxed again. PBEsol+SOC adds spin–orbit coupling to PBEsol's converged potential from a run with no spin, without further self-consistency. The self-consistent run, which gives the work function, has a Gaussian smearing of 0.06 eV, and k-points that span 60 Å or more. In its fixed potential we took the bands and their slopes at 1096 k-points in r²SCAN, on a mesh that is 3 times as fine near the Fermi level. Our own script then continued each level linearly across its cell of that mesh, found the chemical potential at 300 K, and averaged the number of open channels over the electrons' energies. The bulk's values are calculated likewise, along the same direction. The nominal thickness is that of a layer that holds the conductor's atoms at the bulk's mean volume for an atom. The excess energy is at 0 K, over as much of the bulk crystal as its atoms make, with the rest as Al metal. That is a lower bound, as the conductor may form a richer compound before it can stand beside that element. 1 fΩ m² is 10⁻¹⁵ Ω m², and one quantum is 77.5 µS.", "structure_found_by": "It's a flat cut through the crystal. It keeps r²SCAN's bulk lattice along its plane, in the shortest repeat. PBEsol relaxed all its atoms, both as cut and from a shaken start with no symmetry. The shaken one ended no lower, to within 4 meV, so r²SCAN then relaxed the other. Longer repeats and other packings weren't searched, so it needn't be the lowest form, and a real film might reconstruct or break up. r²SCAN's relaxation has 0.1 eV of smearing, and k-points that span 40 Å or more. With those it also tried a start with parallel moments and one with mixed signs. The cell is 0.028 eV lower with moments, so it was relaxed again with them, and the other methods start from those. Each method's final run also started from larger moments, whose state is taken, with no further relaxation, if it's over 3 meV lower. Another magnetic order may be lower still.", "tests": "Our sums gave free electrons' exact conductance within 1% in one, two and three dimensions, but they can miscount at a node or a small gap, usually upwards, unless the mesh there is very fine. Several metals' bulk conductances are within about 1% of those that a second code, our DFT code, gave by another method, and CoSi's and CuAl2's within 3%. A finer mesh moved most tested bulks' by at most about 1%. In seven films, of Cu, Ru, Mo, NiAl, MoP, CoSi and NbAs, a cutoff of 600 eV, 5 Å more vacuum, denser k-points or a finer mesh for the bands moved r²SCAN's conductance by at most 1.1%, its excess energy by 0.4% and its work function by 0.03 eV (0.7%). ", "lab_check": "The conductance hasn't been checked against measurements. The work functions missed our check, on 24 clean faces of ten elements, in films of 1.5 nm or more, against Derry, Kern and Worth's recommended values (as arXiv:1902.07811 quotes them). On average r²SCAN's were 0.28 eV (5.9%) off, PBEsol's 0.20 eV (4.2%) and RPBE's 0.41 eV (8.7%), mostly too low, where our mark was 5%. Their changes between faces were 38 to 43% off, against a mark of 35%, though about 89% had the right sign.", "doubts": ["Some of these results are doubtful; see the notes after them."], "results": {"r²SCAN": {"ballistic_conductance_along": {"[010]": {"in_quanta_of_2e2_over_h_per_nm_of_width": 9.94, "per_area_of_the_cross_section_per_fOhm_m2": 0.739, "the_bulk's_per_fOhm_m2": 0.469, "over_the_bulk's": 1.58, "quanta_with_the_chemical_potential_shifted_by_eV": {"-0.2": 7.53, "-0.1": 8.71, "+0.1": 10.4, "+0.2": 11.4}, "percent_in_the_up_spin": 76, "conductivity_over_the_bulk's_if_all_states_had_one_lifetime": 1.19}, "[011]": {"in_quanta_of_2e2_over_h_per_nm_of_width": 9.24, "per_area_of_the_cross_section_per_fOhm_m2": 0.687, "the_bulk's_per_fOhm_m2": 0.412, "over_the_bulk's": 1.67, "quanta_with_the_chemical_potential_shifted_by_eV": {"-0.2": 6.92, "-0.1": 8.01, "+0.1": 9.77, "+0.2": 10.7}, "percent_in_the_up_spin": 76, "conductivity_over_the_bulk's_if_all_states_had_one_lifetime": 1.19}}, "density_of_states_at_the_chemical_potential_per_eV_and_atom_of_the_conductor": 0.484, "the_bulk's_density_of_states": 0.217, "work_function_eV": 3.97, "excess_energy_eV_per_atom": 0.265, "excess_energy_per_nominal_surface_J_m2": 1.68, "moments_in_the_atoms'_spheres_muB": {"least": 0.0, "most": 0.27, "sum": 0.83}}, "PBEsol": {"lengths_scaled_by": 0.9982, "ballistic_conductance_along": {"[010]": {"in_quanta_of_2e2_over_h_per_nm_of_width": 10.8, "per_area_of_the_cross_section_per_fOhm_m2": 0.805, "the_bulk's_per_fOhm_m2": 0.482, "over_the_bulk's": 1.67, "quanta_with_the_chemical_potential_shifted_by_eV": {"-0.2": 7.25, "-0.1": 8.76, "+0.1": 13.4, "+0.2": 14.2}, "percent_in_the_up_spin": 57, "conductivity_over_the_bulk's_if_all_states_had_one_lifetime": 0.975}, "[011]": {"in_quanta_of_2e2_over_h_per_nm_of_width": 9.93, "per_area_of_the_cross_section_per_fOhm_m2": 0.739, "the_bulk's_per_fOhm_m2": 0.423, "over_the_bulk's": 1.75, "quanta_with_the_chemical_potential_shifted_by_eV": {"-0.2": 6.35, "-0.1": 7.86, "+0.1": 12.8, "+0.2": 13.8}, "percent_in_the_up_spin": 58, "conductivity_over_the_bulk's_if_all_states_had_one_lifetime": 0.975}}, "density_of_states_at_the_chemical_potential_per_eV_and_atom_of_the_conductor": 0.756, "the_bulk's_density_of_states": 0.233, "work_function_eV": 4.06, "excess_energy_eV_per_atom": 0.275, "excess_energy_per_nominal_surface_J_m2": 1.75, "moments_in_the_atoms'_spheres_muB": {"least": 0.0, "most": 0.05, "sum": 0.16}}, "RPBE": {"lengths_scaled_by": 1.0138, "ballistic_conductance_along": {"[010]": {"in_quanta_of_2e2_over_h_per_nm_of_width": 10.5, "per_area_of_the_cross_section_per_fOhm_m2": 0.772, "the_bulk's_per_fOhm_m2": 0.479, "over_the_bulk's": 1.61, "quanta_with_the_chemical_potential_shifted_by_eV": {"-0.2": 7.32, "-0.1": 8.66, "+0.1": 12.2, "+0.2": 13.3}, "percent_in_the_up_spin": 64, "conductivity_over_the_bulk's_if_all_states_had_one_lifetime": 1.04}, "[011]": {"in_quanta_of_2e2_over_h_per_nm_of_width": 9.76, "per_area_of_the_cross_section_per_fOhm_m2": 0.716, "the_bulk's_per_fOhm_m2": 0.42, "over_the_bulk's": 1.71, "quanta_with_the_chemical_potential_shifted_by_eV": {"-0.2": 6.71, "-0.1": 7.99, "+0.1": 11.5, "+0.2": 12.8}, "percent_in_the_up_spin": 66, "conductivity_over_the_bulk's_if_all_states_had_one_lifetime": 1.04}}, "density_of_states_at_the_chemical_potential_per_eV_and_atom_of_the_conductor": 0.737, "the_bulk's_density_of_states": 0.254, "work_function_eV": 3.84, "excess_energy_eV_per_atom": 0.242, "excess_energy_per_nominal_surface_J_m2": 1.49, "moments_in_the_atoms'_spheres_muB": {"least": 0.0, "most": 0.15, "sum": 0.47}}, "PBEsol+SOC": {"lengths_scaled_by": 0.9982, "ballistic_conductance_along": {"[010]": {"in_quanta_of_2e2_over_h_per_nm_of_width": 10.6, "per_area_of_the_cross_section_per_fOhm_m2": 0.791, "the_bulk's_per_fOhm_m2": 0.478, "over_the_bulk's": 1.65, "quanta_with_the_chemical_potential_shifted_by_eV": {"-0.2": 7.24, "-0.1": 8.67, "+0.1": 12.3, "+0.2": 13.0}, "conductivity_over_the_bulk's_if_all_states_had_one_lifetime": 0.92}, "[011]": {"in_quanta_of_2e2_over_h_per_nm_of_width": 9.78, "per_area_of_the_cross_section_per_fOhm_m2": 0.729, "the_bulk's_per_fOhm_m2": 0.422, "over_the_bulk's": 1.73, "quanta_with_the_chemical_potential_shifted_by_eV": {"-0.2": 6.33, "-0.1": 7.64, "+0.1": 11.7, "+0.2": 12.7}, "conductivity_over_the_bulk's_if_all_states_had_one_lifetime": 0.92}}, "density_of_states_at_the_chemical_potential_per_eV_and_atom_of_the_conductor": 0.821, "the_bulk's_density_of_states": 0.234}}, "agreement_on_the_conductance_per_area": {"[010]": {"range_across_methods_as_percent_of_their_mean": 8, "it_is": "above the bulk's in every method"}, "[011]": {"range_across_methods_as_percent_of_their_mean": 7, "it_is": "above the bulk's in every method"}}, "inside_the_film": {"about": "In r²SCAN. The shares of the conductance along [010] weigh each state by its projections on the atoms' spheres, which favour d orbitals.", "layers": 7, "spacings_of_the_top_layers_in_the_bulk_and_here_A": [[1.489, 1.412], [1.489, 1.55], [1.489, 1.499]], "percent_of_the_conductance_by_layer_from_the_top": [["Al", 7.8], ["Rh", 31.6], ["Al", 1.9], ["Rh", 17.3], ["Al", 1.9], ["Rh", 31.6], ["Al", 7.8]]}, "structure_in_r²SCAN": {"repeat_A": [[2.9774, 0.0, 0.0], [0.0, 2.9774, 0.0]], "currents'_directions": {"[010]": [1.0, 0.0, 0.0], "[011]": [0.707, 0.707, 0.0]}, "atoms_A": [["Al", 1.489, 1.489, 7.488], ["Rh", 2.977, 2.977, 8.901], ["Al", 1.489, 1.489, 10.451], ["Rh", 2.977, 2.977, 11.95], ["Al", 1.489, 1.489, 13.449], ["Rh", 2.977, 2.977, 14.999], ["Al", 1.489, 1.489, 16.412]], "their_moments_muB": [0.08, 0.26, 0.0, 0.13, 0.0, 0.26, 0.08]}, "notes_on_the_results": {"doubts": ["The density hadn't fully settled in the relaxation's last step, so the structure and the moments that are listed with it are less sure.", "It has moments in r²SCAN, unlike the bulk in these runs. r²SCAN tends to overestimate a metal's moments, so they may be too large or spurious.", "The methods differ by over half on the largest moment, which is part of their spread.", "PBEsol's state has some spin, which PBEsol+SOC leaves out, so their difference needn't have the size, or even the sign, of spin–orbit coupling's own effect."]}, "run_times": ["r²SCAN relaxation of a bulk crystal, in VASP, 4 runs (1 to 2 atoms): 12 to 41 s each on 16 vCPUs (AMD EPYC, Intel Xeon).", "r²SCAN bands of a bulk crystal, in VASP (2 atoms): 330 s on 16 vCPUs (AMD EPYC).", "PBEsol relaxation of a bulk crystal, in VASP, 4 runs (1 to 2 atoms): 6 to 13 s each on 16 vCPUs (AMD EPYC).", "PBEsol bands of a bulk crystal, in VASP (2 atoms): 99 s on 16 vCPUs (AMD EPYC).", "RPBE relaxation of a bulk crystal, in VASP, 4 runs (1 to 2 atoms): 6 to 17 s each on 16 vCPUs (AMD EPYC, Intel Xeon).", "RPBE bands of a bulk crystal, in VASP (2 atoms): 109 s on 16 vCPUs (AMD EPYC).", "PBEsol bands with spin–orbit coupling of a bulk crystal, in VASP (2 atoms): 433 s on 16 vCPUs (AMD EPYC).", "PBEsol relaxation of a film, in VASP, 2 runs (7 atoms): 74 to 299 s each on 16 vCPUs (AMD EPYC, Intel Xeon).", "r²SCAN relaxation of a film, in VASP, 2 runs (7 atoms): 188 to 844 s each on 16 vCPUs (AMD EPYC).", "r²SCAN single point of a film, in VASP, 3 runs (7 atoms): 128 to 792 s each on 16 vCPUs (AMD EPYC, Intel Xeon).", "r²SCAN bands of a film, in VASP (7 atoms): 5,539 s on 16 vCPUs (AMD EPYC).", "r²SCAN single point of a bulk crystal, in VASP, 2 runs (1 to 2 atoms): 20 to 76 s each on 16 vCPUs (AMD EPYC).", "PBEsol bands of a film, in VASP (7 atoms): 1,878 s on 16 vCPUs (AMD EPYC).", "PBEsol single point of a film, in VASP (7 atoms): 301 s on 16 vCPUs (AMD EPYC).", "PBEsol single point of a bulk crystal, in VASP, 2 runs (1 to 2 atoms): 5 to 26 s each on 16 vCPUs (AMD EPYC).", "RPBE bands of a film, in VASP (7 atoms): 2,082 s on 16 vCPUs (AMD EPYC).", "RPBE single point of a film, in VASP (7 atoms): 146 s on 16 vCPUs (AMD EPYC).", "RPBE single point of a bulk crystal, in VASP, 2 runs (1 to 2 atoms): 26 to 37 s each on 16 vCPUs (AMD EPYC).", "PBEsol bands with spin–orbit coupling of a film, in VASP (7 atoms): 4,563 s on 16 vCPUs (AMD EPYC)."]}